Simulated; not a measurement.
{"formula": "Zr4Al", "space_group": "I4/m", "property": "electric field gradients and quadrupole couplings", "method": {"name": "r²SCAN", "program": "dft", "known_error": "In our tests on 74 crystals, 83 quadrupole couplings of various elements lay typically 10% from the measured ones, and within 25% four times in five, though small ones can be far off."}, "notes": ["The gradients are for atoms at rest. Vzz is the tensor's principal value of largest size. A coupling is the size of eQVzz/h, for the isotope's tabulated quadrupole moment Q (Stone, IAEA, INDC(NDS)-0833, 2021)."], "caution": "Some of these results are doubtful; see the notes after them.", "structure": {"cell": {"a": 7.079, "c": 4.327}, "sites": [["Zr", "8h", 0.1992, 0.3887, 0], ["Al", "2a", 0, 0, 0]], "relaxed_in": "r²SCAN", "starting_structure": "a calculated one from the Alexandria database"}, "values": {"sites": {"Zr": {"Vzz_1e21_V_per_m2": 0.76, "asymmetry": 0.44, "isotope": "91Zr", "quadrupole_coupling_size_MHz": 3.24, "highest_NQR_line_MHz": 0.938}, "Al": {"Vzz_1e21_V_per_m2": 0.0}}}, "ground_state": {"method": "r²SCAN", "program": "dft", "energy_above_hull_meV_per_atom": 73, "magnetic_order": "none"}, "notes_on_the_results": {"notes": ["At Al, Vzz is under 0.005 in size, and is counted as zero.", "At Zr, a coarser mesh of k-points may change the gradient by up to a quarter, or by 0.04 × 10²¹ V/m² where it is small."]}, "run_times": {"this_property": ["r²SCAN single point with electric field gradients (5 atoms, 4,000 k-points): 10 s on 16 vCPUs (AMD EPYC).", "r²SCAN single point with electric field gradients (5 atoms, 2,048 k-points): 21 s on 4 vCPUs (AMD EPYC).", "Together these used 4.1 vCPU-minutes."]}}